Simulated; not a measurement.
{"formula": "Ca3SiO5", "space_group": "P6_3mc", "property": "orbital make-up of the electronic states", "method": {"name": "r²SCAN, with Löwdin's projections of the states", "program": "our DFT code", "known_error": "In our tests on 61 crystals, our DFT code and VASP agreed within 0.05 eV on a centre and 1 point on a share nine times in ten, but another choice of orbitals often changes a share by 10 to 60% of itself, and typically moves a centre by 0.1 eV, or by 0.3 for an early metal's d and 0.7 for a metal's p."}, "notes": ["Our DFT code projects the states on free atoms' orbitals, made orthogonal by Löwdin's method, and our own script averages over energy, so counts and shares are approximate.", "A shell's centre is the mean energy of the middle 80% of its filled states, over all its element's atoms, and its marks are the means around their 10% and 90% points. Its count includes its share of the bonds, so a formally empty shell has one too.", "What a shell has below the lowest energy that is counted, as in the 2s bands of N, O and F, is left out, so its count can be short.", "Energies are from the valence-band top, and states are counted down to −12 eV. A shell may have gaps between its marks, so its centre is a mean and needn't be a level. Weight in a distant band can pull a mark far out, and the centre too.", "The shares of the highest filled and the lowest empty state are means over any states that are degenerate with them. Those within 0.3 eV can differ, since a flatter band nearby can outweigh that state.", "The empty d shell of Ca is projected on for the shares, and not for the counts.", "The d shell of Ca is wide enough to take in part of the neighbours' states, so its weight in the filled states can be too high.", "The remaining notes are on the crystal's structure and ground state.", "The gap in r²SCAN is typically 20 to 30% too narrow, by our tests."], "caution": "Some of these results are doubtful; see the notes after them.", "structure": {"cell": {"a": 7.193, "c": 5.464}, "sites": [["Ca", "6c", 0.1511, 0.8489, 0], ["Si", "2b", "1/3", "2/3", 0.464], ["O", "2a", 0, 0, 0.2573], ["O", "2b", "1/3", "2/3", 0.161], ["O", "6c", 0.2095, 0.7905, 0.5631]], "relaxed_in": "r²SCAN", "starting_structure": "a calculated one from the Materials Project"}, "values": {"filled_shells": {"Si 3p": {"electrons_per_atom": 0.9, "centre_eV": -4.97, "lower_mark_eV": -5.2, "upper_mark_eV": -3.8}, "O 2p": {"electrons_per_atom": 5.3, "centre_eV": -3.07, "lower_mark_eV": -5.4, "upper_mark_eV": -1.4}}, "shares_within_0.3_eV_of_the_valence_band_top_percent": {"O 2p": 91, "Ca 3d": 7, "the rest": 1}, "shares_within_0.3_eV_of_the_conduction_band_bottom_percent": {"Ca 3d": 8, "O 2p": 3, "the rest": 89}, "shares_of_the_highest_filled_state_percent": {"O 2p": 92, "Ca 3d": 7, "the rest": 1}, "shares_of_the_lowest_empty_state_percent": {"Ca 3d": 7, "the rest": 93}}, "ground_state": {"method": "r²SCAN", "program": "our DFT code", "energy_above_hull_meV_per_atom": 28, "magnetic_order": "none"}, "notes_on_the_results": {"notes": ["The rest of the states lies in shells that aren't named, such as most elements' outer s, or in no orbital, as between the atoms. At the conduction-band bottom it is so large that the named shells are a poor description. Most metals' empty p shells aren't projected on, so their neighbours' counts and shares take in part of that weight.", "The remaining notes are on the crystal's structure and ground state.", "Another structure of this formula, one from the Materials Project in space group P-1, lies 12 meV per atom below the crystal."]}, "run_times": {"this_property": ["Our DFT code, r²SCAN single point with density of states, 2 runs (18 atoms, 80 k-points, 810-point k-mesh for the density of states): 20 to 21 s each on 16 vCPUs (AMD EPYC).", "Of these, the runs added for the analysis of the shells (methods run: r²SCAN) used 5.3 vCPU-minutes.", "Of these, the runs added for the analysis of the band edges (methods run: r²SCAN) used 5.6 vCPU-minutes.", "A calculation may also rest on runs that weren't added for it."]}}